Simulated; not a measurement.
{"step": "CHCHCHCHCHO* → CHCHCCHCHO* + H*", "face": "Ru(0001)", "about": "Part of a network of reactions for the thermal atomic layer deposition of Ru on itself. The slab was cut from the crystal at rev-vdW-DF2's lattice (a = 2.711, c = 4.276 Å), and is 6.4 Å thick, with its lowest 50% of atoms held. In rev-vdW-DF2's tests of this slab with Cl, CO and an adatom, a finer k-mesh than the energies' moved an energy of adsorption by up to 0.01 eV (0.5%), a wider cell (where the site was the same) by 0.01 eV (0.6%), and more held layers by 0.07 eV (3.3%), where the percentages are of those energies' mean size.", "method": "Plane-wave PAW DFT in our DFT code. rev-vdW-DF2 made the structures and vibrations, from starts that learned potentials proposed, and r²SCAN+rVV10, optB88-vdW and RPBE are single points on those structures. optB88-vdW is close kin to rev-vdW-DF2, so their agreement shows little, and RPBE has no dispersion, so it binds large fragments too weakly. A star marks what is adsorbed. Each fragment is alone in its cell on a clean face, where a film that grows is crowded and rough. Energies are electronic, with no zero-point energy unless they say so. The slab is Ru64, with its lowest 32 atoms held, in a cell of 1.02 nm² by 22.5 Å, with a dipole correction. Its k-mesh is 2×2 shifted for structures and 3×3 shifted for energies, which are extrapolated from a Gaussian smearing of 0.2 eV. Each energy had a search for lower electronic states. rev-vdW-DF2's also tested for a magnet, and the other methods have spin only where it found one. Wavenumbers are with the slab held still, so by the reduced mass the stretch of a bond to one of its atoms is too low, by up to about half where that atom is much the lighter. Reactants and products are each at their lowest found, and apart, from runs that aren't among those timed here. Atoms count as bonded within 1.22 times the sum of their covalent radii plus 0.1 Å, and hollows of different stacking aren't told apart.", "search": "The learned potential PET-MAD began 18 scans and 40 guesses with the bonds half made, and refined the lowest, which it also tried at 24 other places. Another learned potential climbed from 32 copies of the lowest tops. DFT tried 2 of the lowest paths, and a lower one may exist. Moves between sites and conformers are taken to be faster than the step. One calculator jumped between all these structures, which is the likely cause of any warning on its trajectory's energy.", "known_errors": ["Against 15 barriers of small molecules on Ru, Rh, Ir and NiAl, derived from measurements (three are those of functionals that match molecular beams, one of them RPBE), the mean absolute error was 0.41 eV (46% of the mean size) in rev-vdW-DF2, 0.50 (55%) in r²SCAN+rVV10, 0.35 (39%) in optB88-vdW and 0.16 (18%) in RPBE. On average rev-vdW-DF2 put the 7 from the gas 0.56 eV (77%) too low, the 5 splittings on the surface 0.29 eV (31%) too low and the 3 recombinations 0.28 eV (22%) too high. In rev-vdW-DF2, 29 differences between them of over 0.2 eV (0.87 on average) were 58% off, and 86% had the right sign. So rev-vdW-DF2 missed our pass mark (0.2 eV and 25%, with differences under 50% off and 85% right in sign). RPBE met it. Trends between faces are barely tested. No measured case had a halogen, a precursor or a large ligand, or was on Mo or a silicide.", "A random 162 steps were searched again on PET-MAD alone, about three times as hard and from another seed. In rev-vdW-DF2 its top was over 0.1 eV lower (about 14% of a typical barrier) in 24, and that much higher in 11. Only 10 of the lower ones were converged saddles that lead to the products, and those were at most 0.5 eV lower.", "As a test of the program alone, VASP made r²SCAN+rVV10 single points on the same structures for 1099 steps of smaller fragments without spin. Its barriers differed from our DFT code's by a mean 0.004 eV (0.6% of their mean size), and by at most 0.03."], "outcome": "The top is a saddle that was converged on DFT's forces, with a negative curvature along its mode. DFT relaxations from its two sides gave the structures before and after it. Those could stop at 0.05 eV/Å, so either may be a shelf and no true minimum.", "top_above_the_reactants_eV": {"rev-vdW-DF2": 0.26, "r²SCAN+rVV10": 0.21, "optB88-vdW": 0.38, "RPBE": 0.35, "range": "0.17 eV, 57% of their mean size (0.17 eV without RPBE)"}, "reaction_energy_eV": {"rev-vdW-DF2": -0.32, "r²SCAN+rVV10": -0.37, "optB88-vdW": -0.23, "RPBE": -0.28, "range": "0.14 eV, 47% of their mean size (0.14 eV without RPBE)", "signs": "agree"}, "rates": {"about": "By transition-state theory, at kT/h over the highest in free energy of the top and the two sides, with no tunnelling, diffusion or count of equivalent paths. Where two fragments meet, a constant is per site, and is to be multiplied by both coverages. The adsorbate's atoms vibrate harmonically on a rigid slab, with imaginary modes and those under 50 cm⁻¹ raised to that, which understates the entropy of what is loosely bound.", "°C": [200, 300, 400], "forward": {"rev-vdW-DF2_zero_point_change_to_the_top_eV": -0.18, "rev-vdW-DF2_prefactor_over_the_top_at_300_°C_per_s": "5.2e+12", "log10_rate_constant_per_s": {"rev-vdW-DF2": [11.8, 12.0, 12.2], "r²SCAN+rVV10": [12.3, 12.5, 12.6], "optB88-vdW": [10.5, 11.0, 11.3], "RPBE": [10.8, 11.2, 11.5], "range": [1.8, 1.5, 1.3], "range_without_RPBE": [1.8, 1.5, 1.3]}}, "backward": {"rev-vdW-DF2_zero_point_change_to_the_top_eV": -0.03, "rev-vdW-DF2_prefactor_over_the_top_at_300_°C_per_s": "1.0e+13", "log10_rate_constant_per_s": {"rev-vdW-DF2": [7.1, 8.2, 9.0], "r²SCAN+rVV10": [7.1, 8.2, 8.9], "optB88-vdW": [6.8, 7.9, 8.7], "RPBE": [6.6, 7.8, 8.6], "range": [0.5, 0.4, 0.4], "range_without_RPBE": [0.3, 0.3, 0.3]}}}, "in_rev-vdW-DF2": {"apart": {"CHCHCHCHCHO*": "C to 3 Ru; C to 1 Ru (×3); C to 2 Ru; H to 1 Ru; O to 1 Ru", "CHCHCCHCHO*": "C to 3 Ru (×3); C to 1 Ru (×2); H to 1 Ru; O to 1 Ru", "H*": "H to 3 Ru"}, "along_the_path": {"before": {"eV_against_the_top_on_the_structures_mesh": -0.21, "parting_C5–H6_Å": 1.16, "bonded": "C to 3 Ru (×2); C to 1 Ru (×2); H to 1 Ru (×2); C to 2 Ru; O to 1 Ru"}, "top": {"eV_against_the_top_on_the_structures_mesh": 0.0, "parting_C5–H6_Å": 1.54, "bonded": "C to 3 Ru (×2); C to 1 Ru (×2); H to 1 Ru (×2); C to 2 Ru; O to 1 Ru"}, "after": {"eV_against_the_top_on_the_structures_mesh": -0.58, "parting_C5–H6_Å": 2.9, "bonded": "C to 3 Ru (×2); C to 1 Ru (×2); H to 3 Ru; C to 2 Ru; H to 1 Ru; O to 1 Ru"}}, "at_the_top": {"bonds_to_the_slab_Å": {"C1–Ru(s)": [2.05, 2.2, 2.38], "C3–Ru(s)": [2.2], "C5–Ru(s)": [2.1, 2.4, 2.46], "H6–Ru(s)": [1.68], "C7–Ru(s)": [2.19], "C9–Ru(s)": [2.31, 2.33], "H10–Ru(s)": [1.87], "O11–Ru(s)": [2.1]}, "own_bonds_Å": {"C1–C3": 1.44, "C3–C5": 1.45, "C5–C7": 1.45, "C7–C9": 1.45, "C9–H10": 1.2, "C9–O11": 1.31}, "bader_charge_e": -1.16, "bader_charges_e": {"C1": -0.38, "C3": -0.09, "C5": -0.21, "C7": -0.11, "C9": 0.52, "O11": -1.03}, "work_function_eV": {"clean": 5.3, "with_it": 4.76}, "d_band_centre_of_the_bonded_atoms_when_clean_eV": -1.46, "largest_move_of_a_slab_atom_Å": 0.12, "wavenumbers_cm-1": "815i 132 158 238 280 299 374 418 431 445 454 495 516 550 646 720 793 841 972 1011 1025 1111 1127 1173 1192 1298 1339 1351 1778 1946 2683 3011 3041", "structure_Å": "C1 0.00 0.00 1.55; H2 -0.91 -0.40 2.07; C3 1.23 -0.44 2.15; H4 1.22 -1.19 2.95; C5 2.51 0.06 1.70; H6 2.54 1.60 1.76; C7 3.74 -0.59 2.14; H8 3.69 -1.45 2.82; C9 5.05 -0.07 1.80; H10 5.12 1.13 1.86; O11 6.16 -0.72 2.08; Ru(s) 1.19 -1.06 0.04; Ru(s) -0.15 1.40 0.06; Ru(s) -1.50 -1.04 0.02; Ru(s) 3.91 -1.03 0.01; Ru(s) 2.56 1.41 0.09; Ru(s) 5.29 1.38 0.02; Ru(s) 6.64 -1.01 0.06"}}, "run_times": ["a search for a fragment's poses with the learned potential PET-MAD (75 atoms): 228 s on 16 vCPUs (AMD EPYC).", "a search for a step's saddles with the learned potential PET-MAD (75 atoms): 284 s on 16 vCPUs (AMD EPYC).", "rev-vdW-DF2 search for a saddle and its ends in our DFT code, with the learned potential PET-MAD choosing the steps (75 atoms): 406 s on 16 vCPUs (AMD EPYC).", "rev-vdW-DF2 relaxation of a slab in our DFT code (64 atoms): 29 s on 16 vCPUs (AMD EPYC).", "rev-vdW-DF2 single point on a slab in our DFT code, with a search for lower electronic states, 3 runs (64 to 75 atoms): 16 to 310 s each on 16 vCPUs (AMD EPYC).", "r²SCAN+rVV10 single point on a slab in our DFT code, with a search for lower electronic states, 2 runs (64 to 75 atoms): 127 to 130 s each on 16 vCPUs (AMD EPYC).", "optB88-vdW single point on a slab in our DFT code, with a search for lower electronic states, 2 runs (64 to 75 atoms): 32 to 47 s each on 16 vCPUs (AMD EPYC).", "RPBE single point on a slab in our DFT code, with a search for lower electronic states, 2 runs (64 to 75 atoms): 24 to 30 s each on 16 vCPUs (AMD EPYC).", "searches for saddles and their ends with a learned potential, and not DFT (75 atoms): 16 s on one shared H100.", "rev-vdW-DF2 force constants of an adsorbate by finite differences in our DFT code, 2 runs (75 atoms): 328 to 650 s each on 16 vCPUs (AMD EPYC)."]}